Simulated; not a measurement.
{"formula": "Li2ThP2", "space_group": "P-3m1", "property": "spin–orbit splittings at the band edges", "method": {"name": "r²SCAN with spin–orbit coupling", "program": "dft", "known_error": "In our tests on 11 semiconductors with no atom heavier than tellurium, r²SCAN's split-off energies were typically 5% under the measured ones (in Carrier and Wei, arXiv:cond-mat/0403409), while its gaps are usually too narrow, and its spin splittings have had only one test against measurement (Sakano et al., arXiv:1205.3005)."}, "notes": ["The bands, and so the gap, were made self-consistent with spin–orbit coupling, with no atom moved.", "The crystal has an inversion, which with time reversal keeps every level twofold, so no band's spins are split.", "The remaining notes are on the crystal's structure and ground state.", "The gap in r²SCAN is typically 20 to 30% too narrow, by our tests."], "values": {"r²SCAN_gap_without_the_coupling_eV": 1.55, "r²SCAN_gap_with_the_coupling_eV": 1.5, "valence_top_at": "Γ", "conduction_bottom_at": "L", "valence_spin_splitting_meV": 0, "valence_spin_splitting_coefficient_α_eV_Å": 0, "conduction_spin_splitting_meV": 0, "conduction_spin_splitting_coefficient_α_eV_Å": 0}, "structure": {"cell": {"a": 4.207, "c": 6.779}, "sites": [["Li", "2d", "1/3", "2/3", 0.3817], ["Th", "1a", 0, 0, 0], ["P", "2d", "1/3", "2/3", 0.7632]], "relaxed_in": "r²SCAN", "starting_structure": "a calculated one from the Open Quantum Materials Database"}, "ground_state": {"method": "r²SCAN", "program": "dft", "energy_above_hull_meV_per_atom": 0, "magnetic_order": "none"}, "notes_on_the_results": {"notes": ["Without the coupling, the valence edge at Γ has three levels within 238 meV. With it, the second pair of levels there lies 83 meV lower than the first, and the third 277 meV lower. The closest fit to one threefold level has a split-off energy of 110 meV. That doesn't count as a value, since the fit misses one of the levels by 18 meV.", "Without the coupling, the conduction edge isn't a threefold level that lies clear of the other bands, so it gets no split-off energy."]}, "run_times": {"this_property": ["r²SCAN+SOC single point with band energies (5 atoms, 144 k-points, with a search for the band edges over many further k-points): 7 s on 16 vCPUs (AMD EPYC)."]}}